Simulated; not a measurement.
{"formula": "PdPaI6", "space_group": "C2/m", "property": "refractive index and optical absorption", "method": {"name": "r²SCAN+rVV10 by independent particles, moved to HSE06's gap, without excitons, local fields, phonons or spin–orbit coupling", "program": "dft", "known_error": "We have no test on magnets, and in our tests on 54 other crystals with direct gaps over 1.2 eV, it missed the refractive index measured below the gap by 3% on average."}, "notes": ["Spin–orbit coupling, which is left out, may change the gap and this spectrum.", "The onsets share the error of HSE06's gap. In our one test on a magnet of a 4d or 5d metal HSE06's gap was about 2 eV wider than the measured one, and in 44 magnetic insulators of 3d metals it missed by 0.7 eV on average.", "The remaining notes are on the crystal's structure and ground state.", "Few compounds of Pa have been made, so a missing competing phase is likelier than usual.", "Without a U, the gap in r²SCAN+rVV10 of a compound with moments on an open d shell can be several times too narrow.", "r²SCAN+rVV10 can choose the wrong magnetic order, or give one to a crystal that really has none."], "caution": "Some of these results are doubtful; see the notes after them.", "values": {"refractive_index_at_long_wavelengths": 2.8, "electronic_permittivity": 8.13, "refractive_index_at_589_nm": 1.93, "refractive_index_at_589_nm_by_polarisation": {"along c": 0.33, "along b": 2.6, "perpendicular to the bc plane": 2.87}, "birefringence_at_long_wavelengths": 1.233, "birefringence_at_589_nm": 2.54, "abbe_number": null, "onset_of_direct_absorption_at_1_per_μm_eV": 1.34, "onset_above_band_gap_eV": 0.04, "onset_of_direct_absorption_at_10_per_μm_eV": 1.34, "direct_absorption_at_589_nm_per_μm": 6.3, "efficiency_of_an_ideal_solar_cell_0.5_μm_thick_by_direct_absorption_percent": 32.4}, "structure": {"cell": {"a": 7.4, "b": 12.458, "c": 7.88, "beta": 121.78}, "sites": [["Pd", "2a", 0, 0, 0], ["Pa", "2c", 0, 0, 0.5], ["I", "4i", 0.4626, 0, 0.7323], ["I", "8j", 0.0045, 0.1669, 0.2351]], "relaxed_in": "r²SCAN+rVV10", "starting_structure": "a calculated one from the Alexandria database"}, "ground_state": {"method": "r²SCAN+rVV10", "program": "dft", "energy_above_hull_meV_per_atom": 37, "magnetic_order": "antiferromagnetic"}, "notes_on_the_results": {"notes": ["Every transition is moved up by 0.87 eV, which makes the least direct gap 1.34 eV, as in HSE06. The band gap in HSE06 is 1.31 eV, and without phonons nothing is absorbed between the two.", "The transition across r²SCAN+rVV10's least direct gap is weak: its Kane energy 2|p|²/m is 0.56 eV, as a mean over polarisations. No transition at that point up to 3.0 eV higher has a mean Kane energy of 1 eV. But absorption is strong just above that gap, so the transition across the least direct gap doesn't describe the edge.", "The polarisations' onsets lie close together: their spread, from where one reaches 1 per μm to where all do, is 0.02 eV.", "Up to 8 eV, the mean ε₂, smoothed by 0.1 eV, has peaks of 18 at 1.4 eV, 4.8 at 2.9 eV, 3.7 at 3.6 eV and 5.2 at 5.3 eV.", "Light of 589 nm lies above the direct gap, so the index there is the real part of a complex one, which we haven't tested and which can change fast with the wavelength. The mean index rises by 0.9144 from 656 to 486 nm, for an Abbe number of 1.0, which doesn't count, since the crystal absorbs at or near those wavelengths.", "The mean indices, the absorption, its onsets and the efficiency are from n and k averaged over the three principal polarisations, whose permittivities are the eigenvalues of the complex tensor. The electronic permittivity is the mean of those eigenvalues in the static limit, and so needn't be the mean index squared. At 589 nm the three polarisations have indices of 0.33, 2.60 and 2.87, and coefficients 4πk/λ of 16, 2.0 and 0.65 per μm. Where the polarisations differ much, a real film or powder can be far from their mean, depending on its grains' size and orientation. Strong transitions at lower photon energies push at least one polarisation's ε₁ near or below zero there. Local fields and those transitions' lifetimes would move and weaken that resonance, so the values at this wavelength are only rough.", "Sunlight (AM1.5G) offers 35.7 mA/cm² above the band gap of 1.31 eV, of which a film 500 nm thick on a mirror, with no reflection at its front, absorbs 34.9. With only the radiative loss of a perfect absorber with that gap, a film's efficiency would be 32.4%. That is as uncertain as the absorption near the edge.", "The shift exceeds the gap that it corrects, so the strength of the absorption near the edge is uncertain. Where that absorption is strong, the index is uncertain too, even at long wavelengths. In a magnet one shift for all transitions is crude, and those within an ion's own shell, which colour many such crystals, are missing. Local fields would lower the index and the absorption most for light polarised perpendicular to its chains. With Pa, spin–orbit coupling could lower the edge by anything from almost nothing to about 1.2 eV, and no value from this spectrum is corrected for that. If p, d or f levels of Pa and I form a band edge, spin–orbit coupling mixes them, which can brighten a weak or forbidden transition, though not one that parity forbids. r²SCAN+rVV10 misplaces the f levels of Pa, so the transitions from or to them are unreliable.", "The remaining notes are on the crystal's structure and ground state.", "The crystal's relaxation moved far from the starting structure.", "The ground state's band edges weren't searched for again with spin–orbit coupling, so its gap with that may be too wide."]}, "run_times": {"this_property": ["HSE06 single point with band energies (16 atoms, 12 k-points, bands at 10 k-points, spin-polarised): 24 min on 16 vCPUs (Intel Xeon).", "r²SCAN+rVV10 single point with independent-particle optics, 2 runs (16 atoms, 60 k-points, spin-polarised): 47 s (1 k-point for the optics, 57 empty bands) and 2.8 h (138 empty bands, k·p interpolation between the k-points) on 16 vCPUs.", "Together these used 52 vCPU-hours."]}}